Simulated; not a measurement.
{"formula": "Hg3S2", "space_group": "Fdd2", "property": "spin–orbit splittings at the band edges", "method": {"name": "r²SCAN with spin–orbit coupling", "program": "dft", "known_error": "In our tests on 11 semiconductors with no atom heavier than tellurium, r²SCAN's split-off energies were typically 5% under the measured ones (in Carrier and Wei, arXiv:cond-mat/0403409), while its gaps are usually too narrow, and its spin splittings have had only one test against measurement (Sakano et al., arXiv:1205.3005)."}, "notes": ["The bands, and so the gap, were made self-consistent with spin–orbit coupling, with no atom moved.", "Coordinates of k are in the reciprocal axes of the conventional cell.", "The remaining notes are on the crystal's structure and ground state.", "The gap in r²SCAN+rVV10 is typically 20 to 30% too narrow, by our tests."], "structure": {"cell": {"a": 12.245, "b": 12.781, "c": 6.795}, "sites": [["Hg", "8a", 0, 0, 0], ["Hg", "16b", 0.0523, 0.139, 0.4689], ["S", "16b", 0.0856, 0.2499, 0.839]], "relaxed_in": "r²SCAN+rVV10", "starting_structure": "a calculated one from the Alexandria database"}, "values": {"r²SCAN_gap_without_the_coupling_eV": 1.72, "r²SCAN_gap_with_the_coupling_eV": 1.65, "valence_top_at": "near k = (0.02, 0.02, 0.77)", "conduction_bottom_at": "near k = (0.83, 1, 0.21)", "valence_spin_splitting_meV": 2, "conduction_spin_splitting_meV": 14}, "ground_state": {"method": "r²SCAN+rVV10", "program": "dft", "energy_above_hull_meV_per_atom": 94, "magnetic_order": "none"}, "notes_on_the_results": {"notes": ["Without the coupling, neither edge is a threefold level that lies clear of the other bands, so no split-off energy is given.", "Spins at the valence edge: the band's two branches lie 1.6 meV apart. The edge is a valley away from the k-points at which time reversal makes them meet, so it has no linear coefficient. Of such points the band comes nearest to the edge at Γ, 252 meV lower, near which its branches part by 2αk, with α of 0.09 eV Å along [0 1 0], 0.07 along [1 0 0], and next to nothing at right angles to both.", "Spins at the conduction edge: the band's two branches lie 14 meV apart, with their spins along [0 1 0]. The edge is a valley away from the k-points at which time reversal makes them meet, so it has no linear coefficient."]}, "run_times": {"this_property": ["r²SCAN single point, 2 runs (10 atoms): 10 s (32 k-points) and 28 s (162 k-points) on 4 vCPUs (Intel Xeon).", "r²SCAN single point with band energies, 3 runs (10 atoms, 32 k-points): from 15 s (bands at 12 k-points) to 36 s (bands at 54 k-points) on 4 vCPUs (Intel Xeon), summing to 76 s.", "r²SCAN+SOC single point with band energies (10 atoms, 32 k-points, with a search for the band edges over many further k-points): 35 s on 16 vCPUs (Intel Xeon).", "Together these used 17 vCPU-minutes."]}}